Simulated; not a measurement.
{"formula": "Y4Ni3Ge", "space_group": "Pmm2", "property": "orbital make-up of the electronic states", "method": {"name": "r²SCAN, with Löwdin's projections of the states", "program": "our DFT code", "known_error": "In our tests on 61 crystals, our DFT code and VASP agreed within 0.05 eV on a centre and 1 point on a share nine times in ten, but another choice of orbitals often changes a share by 10 to 60% of itself, and typically moves a centre by 0.1 eV, or by 0.3 for an early metal's d and 0.7 for a metal's p."}, "notes": ["Our DFT code projects the states on free atoms' orbitals, made orthogonal by Löwdin's method, and our own script averages over energy, so counts and shares are approximate.", "A shell's centre is the mean energy of the middle 80% of its filled states, over all its element's atoms, and its marks are the means around their 10% and 90% points. Its count includes its share of the bonds, so a formally empty shell has one too.", "Energies are from the Fermi level, and states are counted down to −12 eV, or −17 for Y 4d, Ge 4s and Ge 4p. A shell may have gaps between its marks, so its centre is a mean and needn't be a level. Weight in a distant band can pull a mark far out, and the centre too.", "Densities of states are of both spins, and are converged to about 5%, except beside narrow peaks and in dips. Those at the Fermi level are averaged over about 0.1 eV, so beside a steep edge they take in its tail.", "The rest of the states lies in shells that aren't named, such as most elements' outer s, or in no orbital, as between the atoms. Most metals' empty p shells aren't projected on, so their neighbours' counts and shares take in part of that weight.", "The d shell of Y is wide enough to take in part of the neighbours' states, so its weight in the filled states and at the Fermi level can be too high."], "structure": {"cell": {"a": 3.95, "b": 4.07, "c": 10.42}, "sites": [["Y", "1a", 0, 0, 0], ["Y", "1b", 0, 0.5, 0.285], ["Y", "1c", 0.5, 0, 0.4999], ["Y", "1d", 0.5, 0.5, 0.7761], ["Ni", "1a", 0, 0, 0.7061], ["Ni", "1b", 0, 0.5, 0.577], ["Ni", "1c", 0.5, 0, 0.2148], ["Ge", "1d", 0.5, 0.5, 0.0695]], "relaxed_in": "r²SCAN", "starting_structure": "a calculated one from the Alexandria database"}, "values": {"filled_shells": {"Y 4d": {"electrons_per_atom": 2.1, "centre_eV": -1.98, "lower_mark_eV": -4.4, "upper_mark_eV": -0.4}, "Ni 3d": {"electrons_per_atom": 8.9, "centre_eV": -1.88, "lower_mark_eV": -2.7, "upper_mark_eV": -1.0}, "Ge 4s": {"electrons_per_atom": 1.3, "centre_eV": -8.74, "lower_mark_eV": -9.3, "upper_mark_eV": -6.0}, "Ge 4p": {"electrons_per_atom": 3.3, "centre_eV": -2.42, "lower_mark_eV": -4.1, "upper_mark_eV": -0.6}}, "states_at_the_fermi_level_per_eV_per_atom": 0.72, "mean_states_per_eV_per_atom_in_ranges_from_the_fermi_level": {"−1.5 to 0 eV": 1.11, "−0.3 to 0 eV": 0.59, "0 to 0.3 eV": 0.84, "0 to 1.5 eV": 0.91}, "shares_at_the_fermi_level_percent": {"Y 4d": 52, "Ni 3d": 19, "Ge 4p": 8, "the rest": 21}, "states_at_the_fermi_level_per_eV_per_atom_of_its_element": {"Y 4d": 0.75, "Ni 3d": 0.36, "Ge 4s": 0.024, "Ge 4p": 0.46}}, "ground_state": {"method": "r²SCAN", "program": "our DFT code", "energy_above_hull_meV_per_atom": 39, "magnetic_order": "none"}, "notes_on_the_results": {"notes": ["Within 1.5 eV of the Fermi level the density of states, per eV and atom and averaged over about 0.1 eV, is highest (2.21) at the lower end of that range. Within 1.5 eV of the Fermi level it is lowest (0.53) at −0.15 eV."]}, "run_times": {"this_property": ["Our DFT code, r²SCAN single point with density of states (8 atoms, 324 k-points, 1,904-point k-mesh for the density of states): 52 s on 16 vCPUs (AMD EPYC)."]}}